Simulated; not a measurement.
{"formula": "InSb3S6", "space_group": "P2_1/m", "property": "Seebeck coefficient against doping and temperature", "of": {"carriers": "electrons"}, "method": {"name": "Boltzmann equation at a constant relaxation time, on HSE06's bands with spin–orbit coupling, as our own script fitted them to its levels and r²SCAN's", "program": "The DFT code and BoltzTraP2 26.3.1", "known_error": "In our only tests with gaps over 1 eV in r²SCAN, on three oxides and TiCoSb, whose gaps reach 2.2 eV, it fell short of all 14 measured coefficients, typically by a third. Our checks add no k-points between the lines that a note describes, so a value can occasionally be off by several times what they show, above all where many bands cross near an edge, as in a supercell."}, "notes": ["Each mass is that of one parabolic band with as many electrons and the same conductivity or Seebeck coefficient.", "While one sign of carrier conducts, the coefficient depends on how the relaxation time changes with energy, and not on its length. The second set of values has scattering in proportion to the density of states, which in doped crystals missed measurements by more, nearly always falling short, and sometimes had the wrong sign.", "Doping only moves the Fermi level in the static crystal's bands, which is crude at 10²¹ per cm³. Phonon drag and polarons are left out, and whether the crystal can be so doped or so heated isn't calculated.", "The remaining notes are on the crystal's structure and ground state.", "The gap in r²SCAN+rVV10 is typically 20 to 30% too narrow, by our tests."], "caution": "Some of these results are doubtful; see the notes after them.", "structure": {"cell": {"a": 12.281, "b": 3.746, "c": 12.401, "beta": 104.09}, "sites": [["In", "2e", 0.055, 0.25, 0.2737], ["Sb", "2e", 0.2428, 0.25, 0.5917], ["Sb", "2e", 0.5589, 0.25, 0.1437], ["Sb", "2e", 0.8386, 0.25, 0.9449], ["S", "2e", 0.0228, 0.25, 0.8869], ["S", "2e", 0.2344, 0.25, 0.1989], ["S", "2e", 0.2786, 0.25, 0.8033], ["S", "2e", 0.5981, 0.25, 0.9575], ["S", "2e", 0.6254, 0.25, 0.4225], ["S", "2e", 0.9477, 0.25, 0.5994]], "relaxed_in": "r²SCAN+rVV10", "starting_structure": "a calculated one from the Alexandria database"}, "values": {"net_doping_per_cm3": [1e+18, 1e+19, 1e+20, 1e+21], "seebeck_coefficient_microvolt_per_K": {"300 K": [-541, -343, -144, -43], "600 K": [-590, -392, -192, -72], "900 K": [-631, -433, -236, -96]}, "seebeck_coefficient_with_scattering_by_density_of_states_microvolt_per_K": {"300 K": [-550, -354, -172, 37], "600 K": [-597, -398, -194, 30], "900 K": [-609, -410, -206, 6]}, "seebeck_coefficient_by_axis_microvolt_per_K": {"best conducting": {"300 K": [-546, -348, -147, -38], "600 K": [-590, -392, -190, -63], "900 K": [-627, -428, -230, -86]}, "second": {"300 K": [-466, -267, -70, -81], "600 K": [-580, -384, -218, -130], "900 K": [-702, -506, -328, -156]}, "third": {"300 K": [null, null, null, -85], "600 K": [null, null, null, -135], "900 K": [null, null, null, -184]}}, "conductivity_over_relaxation_time_1e18_per_ohm_m_s": {"300 K": [0.044, 0.44, 4.2, 33], "600 K": [0.041, 0.41, 4.0, 31], "900 K": [0.039, 0.38, 3.8, 29]}, "conductivity_over_relaxation_time_by_axis_1e18_per_ohm_m_s": {"best conducting": {"300 K": [0.12, 1.2, 12, 85], "600 K": [0.12, 1.2, 12, 82], "900 K": [0.11, 1.1, 11, 76]}, "second": {"300 K": [0.0067, 0.064, 0.39, 9.1], "600 K": [0.0041, 0.04, 0.35, 8.9], "900 K": [0.0045, 0.045, 0.45, 8.3]}, "third": {"300 K": [null, null, null, 3.2], "600 K": [null, null, null, 3.1], "900 K": [null, null, null, 3.2]}}, "undoped_seebeck_coefficient_microvolt_per_K": {"900 K": -420}, "undoped_seebeck_coefficient_with_scattering_by_density_of_states_microvolt_per_K": {"900 K": -864}, "undoped_seebeck_coefficient_by_axis_microvolt_per_K": {"best conducting": {"900 K": -591}, "second": {"900 K": 780}, "third": {"900 K": 217}}, "undoped_conductivity_over_relaxation_time_1e18_per_ohm_m_s": {"900 K": 0.00029}, "undoped_conductivity_over_relaxation_time_by_axis_1e18_per_ohm_m_s": {"best conducting": {"900 K": 0.00075}, "second": {"900 K": 8.3e-05}, "third": {"900 K": 4.4e-05}}, "undoped_carriers_of_each_sign_per_cm3": {"900 K": 5300000000000000.0}, "fermi_level_above_the_conduction_band_bottom_eV": {"300 K": [-0.1, -0.04, 0.03, 0.32], "600 K": [-0.25, -0.13, 0.01, 0.3], "900 K": [-0.41, -0.23, -0.04, 0.27]}, "conductivity_mass_in_electron_masses": {"300 K": [0.64, 0.65, 0.67, 0.87], "600 K": [0.68, 0.68, 0.7, 0.9], "900 K": [0.73, 0.73, 0.75, 0.96]}, "seebeck_mass_in_electron_masses": {"300 K": [1.4, 1.4, 1.2, 1.4], "600 K": [1.1, 1.1, 0.96, 1.2], "900 K": [0.97, 0.97, 0.94, 1.1]}, "highest_power_factor_over_relaxation_time_1e10_W_per_m_K2_s": {"300 K": 9.2, "600 K": 16, "900 K": 27}, "doping_at_that_power_factor_per_cm3": {"300 K": 7e+19, "600 K": 1e+21, "900 K": 1e+21}, "seebeck_coefficient_at_that_power_factor_microvolt_per_K": {"300 K": -178, "600 K": -72, "900 K": -96}, "with_a_coefficient_of_at_least_100_microvolt_per_K": {"highest_power_factor_over_relaxation_time_1e10_W_per_m_K2_s": {"600 K": 15, "900 K": 27}, "doping_at_that_power_factor_per_cm3": {"600 K": 1e+20, "900 K": 9e+20}, "seebeck_coefficient_at_that_power_factor_microvolt_per_K": {"600 K": -178, "900 K": -101}}, "gap_of_these_bands_eV": 1.73}, "ground_state": {"method": "r²SCAN+rVV10", "program": "dft", "energy_above_hull_meV_per_atom": 104, "magnetic_order": "none"}, "notes_on_the_results": {"notes": ["The bands are r²SCAN's, corrected by a fit to HSE06's own levels at 36 k-points. Near the edges the fit misses a point that is left out of it by about 4 meV, on average.", "The bands have a gap of 1.73 eV, against a gap of 1.31 eV in r²SCAN with spin–orbit coupling.", "The sums count the calculated bands' states within 1.2 eV of the band edges, with BoltzTraP2's limit on the Fermi function's argument (fd._FD_XMAX) set to 60. For the second set, our script finds the mean squared velocity at each energy in bins of 0.005 meV, on up to eight randomly shifted k-meshes.", "BoltzTraP2 interpolated the bands from 996 k-points that symmetry leaves distinct, and misses further points near the edges by about 1 meV. The crystal's lattice planes lie up to 12.0 Å apart, so each k-point near a band edge was put on a line of 16 across the zone, at right angles to those planes. As a check, the sums were repeated with lines of half as many, and with a Fourier series that is smoother from one line to the next, each time with other random shifts. That changes the given tables of Seebeck coefficients and conductivities by 4% or less, with a coefficient's size taken as at least 86 μV/K and at most 500. The values along an axis are null wherever it conducts under 2% as well as the best, since the fit's errors of a few meV can exceed the bands' own dispersion along it.", "The undoped values hang on the gap, and the coefficient above all on the assumption that electrons and holes have the same relaxation time. At 900 K they hold only for a perfect crystal, since a real one's defects can outnumber so few carriers. At 300 and 600 K so few carriers cross the gap that they aren't given.", "The values without an axis are for grains of all orientations side by side. In so low a symmetry the axes are the conductivity's principal ones, which are found anew at each doping and temperature. It can conduct under 5% as well along the second and along the third as it does at best, so the coefficient there is of little use.", "The highest power factor is sought among the dopings of 10¹⁷ to 10²¹ per cm³ that give the coefficient the carriers' own sign, and leave the Fermi level within 0.5 eV of the gap. At 600 and 900 K it is still rising at one of those limits. At 600 and 900 K its coefficient is under 100 μV/K in size, so the carriers' own conduction of heat would leave a poor thermoelectric."]}, "run_times": {"this_property": ["r²SCAN single point (20 atoms, 18 k-points): 16 s on 4 vCPUs (AMD EPYC).", "r²SCAN single point (20 atoms, 72 k-points): 11 s on 16 vCPUs (AMD EPYC).", "r²SCAN single point with band energies, 3 runs (20 atoms, 18 k-points): from 10 s (bands at 26 k-points) to 15 s (bands at 73 k-points) on 16 vCPUs (AMD EPYC), summing to 38 s.", "r²SCAN+SOC single point with band energies, 8 runs (20 atoms, 18 k-points): from 16 s (bands at 4 k-points) to 85 s (bands at 65 k-points) on 16 vCPUs (AMD EPYC), summing to 6.5 min.", "Gaussian-process model of a hybrid's correction to the bands, 3 runs: 1 to 2 s each on 4 vCPUs (AMD EPYC), summing to 5 s.", "HSE06+SOC single point with band energies, 5 runs (20 atoms, 15 k-points, bands at 6 k-points, light settings): 99 s to 2.0 min each on 32 vCPUs (AMD EPYC), summing to 8.8 min.", "r²SCAN+SOC single point with band energies, 10 runs (20 atoms, 18 k-points): from 92 s to 7.0 min (both of those: bands at 75 k-points) on 16 vCPUs (Intel Xeon), summing to 27 min.", "BoltzTraP2, band interpolation and Boltzmann transport, 3 runs (20 atoms, 16 bands): from 9 s (504 irreducible k-points) to 19 s (996 irreducible k-points) on 4 vCPUs, summing to 43 s.", "Together these used 14 vCPU-hours."]}}